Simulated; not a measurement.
{"material": "ZrO2 with Sc on 12.5% of the cation sites and Mo on 6.25% of the cation sites, stress-free", "series": ["Fluorite oxides with 4 Sc on cation sites and 2 Mo on cation sites, in a cell of 32 formula units, stress-free: the host changes", "ZrO2 with 4 X on cation sites and 2 Mo on cation sites, in a cell of 32 formula units, stress-free: the element X changes", "ZrO2 with 2n Sc on cation sites and n Mo on cation sites, in a cell of 32 formula units, stress-free: the number n changes"], "method": "Plane-wave PAW DFT in our DFT code, with static nuclei, in a neutral periodic cell of 32 formula units, Zr26Sc4Mo2O64. Structures were searched with the learned potential PET-MAD, which also proposed the steps, and relaxed on r²SCAN+rVV10's forces at the k-point (¼, ¼, ¼). Values in r²SCAN, PBEsol and LDA are each relaxed again in that functional, on its own lattice, and HSE06's are single points on the r²SCAN+rVV10 structures. Energies, gaps and charges are taken on four k-points that include Γ, after a search for lower electronic states, which also tries spin in the main method, and in the others if the gap is narrow. A gap is between the last filled and the first empty level there, a defect's included. The smooth cutoff is centred at 570 eV, or 510 eV in HSE06. The cell's edges are free and its angles held, but for the monoclinic phase's own. The polar phase's long axis is a, its polar and spacer layers alternate along b, and its polar axis is c. Space groups are those of the pure oxides. Each phase was tested for a plateau by relaxing its atoms further, towards 0.001 eV/Å, and then its cell if they moved, and any fall of over 0.5 meV per formula unit was kept. The cations are in one fixed quasi-random arrangement. Coordinations are Hoppe's effective ones, with their weighted bond lengths. The search for the tetragonal phase leans against forms in which Hf and Zr lose their eighth bond, and of two searches for a sevenfold phase, one that keeps it whole is preferred to one that half collapses. Two cells' levels are lined up by the mean electrostatic potential at their O atoms. There is no vibrational, surface or interface energy.", "known_errors": ["The checks against measurements give mean differences, for r²SCAN+rVV10 unless another method is named. Our marks were set beforehand. A value's is in brackets, and changes between compositions or stresses have to be within 50% of their size, with 80% going the right way.", "The polar phase's lattice constants, against measured ones of HfO2 with Ce, Y or Zr and of ZrO2: 0.6% off on 16 values (mark 1%). This met our marks.", "The HSE06 gap, against a film of Hf0.5Zr0.5O2: 6% too high on 1 value (mark 10%). This met our marks.", "The tetragonal phase's energy over the monoclinic's at 0 K, against the heats of that change in hot HfO2 and ZrO2: 28% too high on 2 values (mark 30%); the change is 98% off. This missed our marks.", "Whether the dopants with which one lab found a high remanent polarisation (Y, La, Sr, Ba, Nd, Sm and Er) favour polar over monoclinic HfO2, at 6.25%, more than those with a low one (Al, Ga, In, Mg, Co and Ni): 42 of 42 pairs go the right way. This met our marks. The order within either group wasn't tested.", "Which way HfO2's phases move with more Y, Sr, Ba, Mg or Ce, against experiment: 5 of 6 go the right way. This met our marks. The wrong one is Mg's.", "Other dopants weren't checked, nor the effects of vacancies or strain.", "VASP's r²SCAN+rVV10 differs by 6% on 23 energies (of 36 meV per formula unit on average).", "In undoped crystals, on 33 energies (of 47 meV per formula unit on average), the differences from the RPA are 6% for r²SCAN+rVV10, 33% for r²SCAN, 13% for PBEsol, 35% for LDA and 50% for HSE06.", "A doped cell's stress-free phases are searched twice, the second time harder. So a lower form may remain.", "Another quasi-random arrangement of the dopants changed 84 energies between phases by 24% on average, and 28 meV per formula unit at most."], "energy_over_the_polar_phase_meV_per_formula_unit": {"monoclinic (P2₁/c)": {"r²SCAN+rVV10": -37.0, "r²SCAN": -49.1, "PBEsol": -55.1, "LDA": -46.6, "HSE06": -57.3, "methods_agree_on_the_sign": "yes"}, "antipolar orthorhombic (Pbca)": {"r²SCAN+rVV10": -3.9, "r²SCAN": 2.2, "PBEsol": -2.3, "LDA": -6.9, "HSE06": 6.7, "methods_agree_on_the_sign": "no"}, "tetragonal (P4₂/nmc)": {"r²SCAN+rVV10": -6.6, "r²SCAN": -3.5, "PBEsol": -4.3, "LDA": -15.7, "HSE06": -7.3, "methods_agree_on_the_sign": "yes"}}, "lowest_of_these": {"r²SCAN+rVV10": "monoclinic", "r²SCAN": "monoclinic", "PBEsol": "monoclinic", "LDA": "monoclinic", "HSE06": "monoclinic"}, "r²SCAN+rVV10_over_the_polar_phase_in_two_other_quasi_random_arrangements_searched_once_meV_per_formula_unit": [{"monoclinic": -34.4, "antipolar": -7.5, "tetragonal": -0.7}, {"monoclinic": -26.2, "antipolar": -12.6, "tetragonal": 0.9, "Pbcn": 69.4}], "changes": {"from": "ZrO2, stress-free", "the monoclinic (P2₁/c) phase's energy over the polar phase's, in meV per formula unit": {"r²SCAN+rVV10": -2.8, "r²SCAN": 1.3, "PBEsol": -2.4, "LDA": -7.1, "HSE06": 5.4, "methods_agree_on_the_sign": "no"}, "the antipolar orthorhombic (Pbca) phase's energy over the polar phase's, in meV per formula unit": {"r²SCAN+rVV10": 9.9, "r²SCAN": 12.2, "PBEsol": 8.9, "LDA": 6.3, "HSE06": 14.1, "methods_agree_on_the_sign": "yes"}, "the tetragonal (P4₂/nmc) phase's energy over the polar phase's, in meV per formula unit": {"r²SCAN+rVV10": -33.4, "r²SCAN": -33.9, "PBEsol": -30.3, "LDA": -25.8, "HSE06": -39.0, "methods_agree_on_the_sign": "yes"}, "the polar phase's gap, in eV": {"r²SCAN+rVV10": -2.3, "r²SCAN": -2.26, "PBEsol": -2.04, "LDA": -2.12, "HSE06": -2.46, "methods_agree_on_the_sign": "yes"}, "the polar phase's last filled and first empty levels, in eV": {"HSE06": [0.16, -2.3]}}, "phases": {"polar orthorhombic (Pca2₁)": {"search": "PET-MAD relaxed 51 starts, of which 51 kept this phase, and r²SCAN+rVV10 refined 3.", "r²SCAN+rVV10": {"a_b_c_A": [5.272, 5.043, 5.07], "volume_per_cation_site_A3": 33.7, "by_element": {"Sc": {"coordination": 6.4, "bond_A": 2.15, "bader_charge_e": 2.13}, "Zr": {"coordination": 6.6, "bond_A": 2.139, "bader_charge_e": 2.69}, "Mo": {"coordination": 5.2, "bond_A": 1.905, "bader_charge_e": 2.84}, "O": {"coordination": 3.2, "bond_A": 2.114, "bader_charge_e": -1.31}}, "mean_anion_shifts_from_fluorite_A": {"tetragonal_along_a": 0.369, "polar_along_c": 0.264, "antipolar_along_c": 0.267}, "rms_shift_from_the_pure_phase_A": 0.1}, "r²SCAN": {"a_b_c_A": [5.294, 5.057, 5.085]}, "PBEsol": {"a_b_c_A": [5.256, 5.033, 5.058]}, "LDA": {"a_b_c_A": [5.204, 4.995, 5.015]}, "gap_eV": {"r²SCAN+rVV10": 2.1, "r²SCAN": 2.14, "PBEsol": 1.83, "LDA": 1.78, "HSE06": 3.06}}, "monoclinic (P2₁/c)": {"search": "PET-MAD relaxed 51 starts, of which 51 kept this phase, and r²SCAN+rVV10 refined 2.", "r²SCAN+rVV10": {"a_b_c_A": [5.26, 5.101, 5.212], "angles_deg": [90.0, 90.0, 99.1], "volume_per_cation_site_A3": 34.53, "by_element": {"Sc": {"coordination": 6.5, "bond_A": 2.149, "bader_charge_e": 2.12}, "Zr": {"coordination": 6.7, "bond_A": 2.137, "bader_charge_e": 2.68}, "Mo": {"coordination": 5.9, "bond_A": 1.952, "bader_charge_e": 2.84}, "O": {"coordination": 3.3, "bond_A": 2.12, "bader_charge_e": -1.31}}}, "r²SCAN": {"a_b_c_A": [5.309, 5.129, 5.204], "angles_deg": [90.0, 90.0, 99.3]}, "PBEsol": {"a_b_c_A": [5.268, 5.103, 5.192], "angles_deg": [90.0, 90.0, 99.5]}, "LDA": {"a_b_c_A": [5.207, 5.058, 5.16], "angles_deg": [90.0, 90.0, 99.4]}, "gap_eV": {"r²SCAN+rVV10": 2.09, "r²SCAN": 2.05, "PBEsol": 1.77, "LDA": 1.79, "HSE06": 3.03}, "last_filled_and_first_empty_levels'_shifts_from_the_polar_phase_eV": {"HSE06": [0.0, -0.03]}}, "antipolar orthorhombic (Pbca)": {"search": "PET-MAD relaxed 51 starts, of which 51 kept this phase, and r²SCAN+rVV10 refined 2.", "r²SCAN+rVV10": {"a_b_c_A": [5.243, 5.015, 5.066], "volume_per_cation_site_A3": 33.3, "by_element": {"Sc": {"coordination": 6.7, "bond_A": 2.164, "bader_charge_e": 2.14}, "Zr": {"coordination": 6.7, "bond_A": 2.143, "bader_charge_e": 2.69}, "Mo": {"coordination": 5.9, "bond_A": 1.948, "bader_charge_e": 2.84}, "O": {"coordination": 3.3, "bond_A": 2.122, "bader_charge_e": -1.31}}}, "r²SCAN": {"a_b_c_A": [5.253, 5.03, 5.081]}, "PBEsol": {"a_b_c_A": [5.23, 5.005, 5.055]}, "LDA": {"a_b_c_A": [5.19, 4.966, 5.012]}, "gap_eV": {"r²SCAN+rVV10": 2.1, "r²SCAN": 2.13, "PBEsol": 1.83, "LDA": 1.78, "HSE06": 3.06}, "last_filled_and_first_empty_levels'_shifts_from_the_polar_phase_eV": {"HSE06": [-0.11, -0.11]}}, "tetragonal (P4₂/nmc)": {"search": "PET-MAD relaxed 51 starts, of which 51 kept this phase, and r²SCAN+rVV10 refined 2.", "r²SCAN+rVV10": {"a_b_c_A": [5.184, 5.089, 5.071], "volume_per_cation_site_A3": 33.44, "by_element": {"Sc": {"coordination": 6.7, "bond_A": 2.174, "bader_charge_e": 2.14}, "Zr": {"coordination": 6.7, "bond_A": 2.154, "bader_charge_e": 2.7}, "Mo": {"coordination": 4.2, "bond_A": 1.812, "bader_charge_e": 2.83}, "O": {"coordination": 3.2, "bond_A": 2.111, "bader_charge_e": -1.32}}, "rms_shift_from_the_pure_phase_A": 0.19, "share_of_Hf_and_Zr_with_eight_bonds_of_those_that_vacancies_allow": 0.92}, "r²SCAN": {"a_b_c_A": [5.212, 5.098, 5.082]}, "PBEsol": {"a_b_c_A": [5.161, 5.079, 5.06]}, "LDA": {"a_b_c_A": [5.083, 5.049, 5.018]}, "gap_eV": {"r²SCAN+rVV10": 2.62, "r²SCAN": 2.63, "PBEsol": 2.34, "LDA": 2.29, "HSE06": 3.63}, "last_filled_and_first_empty_levels'_shifts_from_the_polar_phase_eV": {"HSE06": [-0.17, 0.39]}}, "non-polar orthorhombic (Pbcn)": {"search": "PET-MAD relaxed 51 starts, of which 51 kept this phase, and r²SCAN+rVV10 refined 2.", "not_found": "In r²SCAN+rVV10 it relaxed to a structure nearer to the tetragonal phase. It ended 0.19 Å rms from the pure tetragonal phase, with 0 atoms over 0.7 Å from its sites, and 9% of the way to the monoclinic phase. That end lies at -6.6 meV per formula unit from the polar phase."}}, "r²SCAN+rVV10_structure_of_the_polar_phase": {"cell_A": [[10.543, 0.0, 0.0], [0.0, 10.086, 0.0], [0.0, 0.0, 10.139]], "fractional_positions": {"Sc": "0.0151 0.0076 0.9988; 0.5230 0.5097 0.5061; 0.4836 0.7385 0.7452; 0.7376 0.5101 0.2587", "Zr": "0.0124 0.0095 0.5003; 0.9802 0.2428 0.2481; 0.9870 0.2405 0.7514; 0.0146 0.5091 0.9993; 0.0123 0.5116 0.4995; 0.9821 0.7441 0.2516; 0.9827 0.7455 0.7534; 0.2283 0.0055 0.2505; 0.2345 0.0059 0.7503; 0.2605 0.2422 0.9925; 0.2619 0.2398 0.4998; 0.2372 0.5111 0.7446; 0.2707 0.7468 0.9936; 0.2649 0.7399 0.5015; 0.5185 0.0060 0.0002; 0.5119 0.9968 0.5081; 0.4859 0.2422 0.7504; 0.5154 0.5129 0.9888; 0.4883 0.7374 0.2456; 0.7383 0.0061 0.2479; 0.7355 0.0088 0.7507; 0.7674 0.2416 0.0016; 0.7670 0.2492 0.5049; 0.7331 0.5113 0.7484; 0.7656 0.7384 0.9996; 0.7607 0.7404 0.4985", "Mo": "0.2337 0.5119 0.2476; 0.4903 0.2369 0.2627", "O": "0.1396 0.1492 0.1279; 0.1119 0.1450 0.3761; 0.1356 0.1427 0.6239; 0.1193 0.1468 0.8740; 0.0693 0.4199 0.1897; 0.1913 0.4144 0.4141; 0.0720 0.4066 0.6716; 0.1823 0.4094 0.9261; 0.1499 0.6358 0.1325; 0.1147 0.6416 0.3729; 0.1321 0.6456 0.6254; 0.1165 0.6446 0.8785; 0.0679 0.9060 0.1777; 0.1810 0.9092 0.4267; 0.0666 0.9098 0.6767; 0.1813 0.9073 0.9241; 0.3971 0.1353 0.1363; 0.3628 0.1066 0.3745; 0.3838 0.1093 0.6252; 0.3657 0.1027 0.8813; 0.3039 0.3653 0.1832; 0.4364 0.3336 0.4093; 0.3191 0.3424 0.6709; 0.4283 0.3427 0.9270; 0.3835 0.6005 0.1240; 0.3506 0.6013 0.3601; 0.3798 0.6037 0.6157; 0.3681 0.6061 0.8708; 0.3218 0.8487 0.1715; 0.4315 0.8340 0.4249; 0.3186 0.8440 0.6724; 0.4347 0.8400 0.9298; 0.6372 0.1423 0.1289; 0.6047 0.1456 0.3685; 0.6350 0.1436 0.6215; 0.6145 0.1439 0.8758; 0.5500 0.3786 0.1810; 0.6818 0.4063 0.4292; 0.5688 0.4067 0.6814; 0.6802 0.4080 0.9306; 0.6315 0.6300 0.1234; 0.6125 0.6453 0.3740; 0.6352 0.6411 0.6227; 0.6185 0.6461 0.8721; 0.5673 0.9075 0.1791; 0.6815 0.9145 0.4302; 0.5674 0.9096 0.6796; 0.6833 0.9120 0.9336; 0.8857 0.1045 0.1262; 0.8602 0.1118 0.3759; 0.8864 0.1070 0.6266; 0.8646 0.1107 0.8740; 0.8183 0.3443 0.1777; 0.9374 0.3417 0.4307; 0.8209 0.3431 0.6806; 0.9362 0.3415 0.9316; 0.8924 0.6131 0.1230; 0.8648 0.6074 0.3762; 0.8842 0.6080 0.6252; 0.8667 0.6025 0.8754; 0.8123 0.8369 0.1817; 0.9298 0.8436 0.4269; 0.8158 0.8414 0.6781; 0.9284 0.8407 0.9277"}}, "run_times": ["one phase's search with PET-MAD, and its r²SCAN+rVV10 relaxations in our DFT code, 20 runs (96 atoms): 173 to 408 s each on 8 vCPUs (AMD EPYC, AMD EPYC 9755, Intel Xeon, Intel Xeon 6975P-C).", "tighter r²SCAN+rVV10 relaxations of the phases in our DFT code, 13 runs (96 atoms): 48 to 149 s each on 8 vCPUs (AMD EPYC 9755, Intel Xeon 6975P-C, Intel Xeon Platinum 8488C).", "r²SCAN+rVV10 single points in our DFT code, with a search for lower electronic states and Bader charges (96 atoms): 1,857 s on 8 vCPUs (AMD EPYC 9755).", "the phases, bands and saddle relaxed again in r²SCAN, in our DFT code, with steps from PET-MAD (96 atoms): 2,514 s on 8 vCPUs (AMD EPYC 9755).", "tighter r²SCAN relaxations of the phases in our DFT code (96 atoms): 276 s on 8 vCPUs (AMD EPYC 9755).", "r²SCAN single points in our DFT code, with a search for lower electronic states (96 atoms): 654 s on 8 vCPUs (AMD EPYC 9755).", "the phases, bands and saddle relaxed again in PBEsol, in our DFT code, with steps from PET-MAD (96 atoms): 1,245 s on 8 vCPUs (AMD EPYC 9755).", "tighter PBEsol relaxations of the phases in our DFT code (96 atoms): 242 s on 8 vCPUs (AMD EPYC 9755).", "PBEsol single points in our DFT code, with a search for lower electronic states (96 atoms): 187 s on 8 vCPUs (AMD EPYC 9755).", "the phases, bands and saddle relaxed again in LDA, in our DFT code, with steps from PET-MAD (96 atoms): 2,691 s on 8 vCPUs (AMD EPYC 9755).", "tighter LDA relaxations of the phases in our DFT code (96 atoms): 168 s on 8 vCPUs (AMD EPYC 9755).", "LDA single points in our DFT code, with a search for lower electronic states (96 atoms): 171 s on 8 vCPUs (AMD EPYC 9755).", "HSE06 single points in our DFT code, with a search for lower electronic states, 3 runs (96 atoms): 43 to 80 s each on one H100.", "r²SCAN+rVV10 single points in our DFT code, with a search for lower electronic states, 3 runs (96 atoms): 167 to 266 s each on 8 vCPUs (AMD EPYC 9755, Intel Xeon 6975P-C)."]}